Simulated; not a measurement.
{"formula": "NiGe", "space_group": "C2/m", "property": "core-level shift in X-ray photoemission", "of": {"line": "Ge 3d", "reference": "germanium, in space group 227"}, "method": {"name": "r²SCAN without spin–orbit coupling, with a core electron lifted to the Fermi level on one atom in a supercell of 48 atoms, and the valence electrons relaxed (ΔSCF). Our own script subtracts the reference crystal's result", "program": "VASP 6.6.1, with our DFT code and pydefect 0.10.1 for a charged supercell's images", "known_error": "In our tests on 43 lines of metals it missed the measured shifts by 0.3 eV on average, and Pd's and Pt's in intermetallics were about 0.6 too high."}, "notes": ["The reference is counted from its valence band's top, so the shift is higher than it would be from its Fermi level, by up to its gap. The reference's hole is corrected for its periodic images, and that is subtracted with it.", "The sites of Ge are numbered as the structure lists them, and a value without a site is the mean over its atoms.", "A positive shift is a higher binding energy than the reference's. The initial-state part is from the level's depth in the ground state, and the screening part is positive where the hole is screened less well than in the reference. Satellites, vibrations and surfaces are left out.", "The level's depth is from the crystal's own cell, and the screening part from two runs of the supercell with the same settings, with the hole and without. There the hole's atom is a species of its own, and the others may have softer PAW files.", "The reference was calculated at its measured structure."], "structure": {"cell": {"a": 11.691, "b": 3.776, "c": 4.902, "beta": 101.3}, "sites": [["Ni", "2a", 0, 0, 0], ["Ni", "2c", 0, 0, 0.5], ["Ni", "4i", 0.2048, 0, 0.3291], ["Ge", "4i", 0.1859, 0, 0.825], ["Ge", "4i", 0.4293, 0, 0.71]], "relaxed_in": "r²SCAN", "starting_structure": "a calculated one from the Alexandria database"}, "values": {"binding_energy_from_the_fermi_level_eV": 29.2, "binding_energy_shift_eV": -0.16, "initial_state_part_eV": 0.23, "screening_part_eV": -0.4, "binding_energy_from_the_fermi_level_by_site_eV": {"Ge1": 29.2, "Ge2": 29.2}, "binding_energy_shift_by_site_eV": {"Ge1": -0.16, "Ge2": -0.16}, "initial_state_part_by_site_eV": {"Ge1": 0.23, "Ge2": 0.23}, "screening_part_by_site_eV": {"Ge1": -0.4, "Ge2": -0.4}, "counted_from": "the Fermi level", "reference_counted_from": "the valence band's top"}, "ground_state": {"method": "r²SCAN", "program": "our DFT code", "energy_above_hull_meV_per_atom": 42, "magnetic_order": "none"}, "notes_on_the_results": {"notes": ["The remaining notes are on the crystal's structure and ground state.", "The crystal lies 42 meV per atom above another structure of this formula, a measured one (COD 9008935) in space group Pnma."]}, "run_times": {"this_property": ["Our DFT code, r²SCAN DFPT permittivity and Born charges with their ground state (2 atoms, 9×9×9 k-mesh, further k-points of its own for the field's response): 6 s on 4 vCPUs (AMD EPYC).", "pydefect, image-charge correction: 3 s on 4 vCPUs (AMD EPYC).", "Its runs, timed or not, include those on its reference."]}}